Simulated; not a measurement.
{"formula": "C10H14O5", "space_group": "P-1", "property": "band gap under pressure", "method": {"name": "r²SCAN+rVV10, from cells of slightly less and more volume with the shape and atoms relaxed, at 0 K", "program": "dft", "known_error": "In our tests of r²SCAN on nine mostly stiff crystals without moments, the gap's dE/d ln V was on average 1.0 eV from the measured one and its dE/dP 7 meV per GPa, though a soft crystal's error per GPa can be many times that."}, "notes": ["Its molecules, chains or layers are only weakly bound to one another, so the modulus, and any slope per GPa, is rough.", "The remaining notes are on the crystal's structure and ground state.", "In a crystal of molecules, the gap in r²SCAN+rVV10 was typically 35 to 45% narrower than by G₀W₀ in our tests."], "caution": "Some of these results are doubtful; see the notes after them.", "structure": {"cell": {"a": 7.324, "b": 8.26, "c": 8.874, "alpha": 85, "beta": 68.8, "gamma": 81.5}, "sites": [["C", "2i", 0.0188, 0.3964, 0.2862], ["C", "2i", 0.0819, 0.5618, 0.2818], ["C", "2i", 0.1473, 0.6236, 0.7558], ["C", "2i", 0.1917, 0.7921, 0.7701], ["C", "2i", 0.1908, 0.9141, 0.6291], ["C", "2i", 0.2765, 0.5109, 0.8011], ["C", "2i", 0.2798, 0.8622, 0.4587], ["C", "2i", 0.2915, 0.3304, 0.8191], ["C", "2i", 0.4021, 0.7545, 0.7816], ["C", "2i", 0.4328, 0.8488, 0.9067], ["H", "2i", 0.0248, 0.3644, 0.6203], ["H", "2i", 0.022, 0.9765, 0.8811], ["H", "2i", 0.0898, 0.6307, 0.1694], ["H", "2i", 0.2819, 0.2772, 0.7144], ["H", "2i", 0.2254, 0.547, 0.2953], ["H", "2i", 0.3319, 0.7319, 0.4508], ["H", "2i", 0.1692, 0.8946, 0.4018], ["H", "2i", 0.1714, 0.2908, 0.9252], ["H", "2i", 0.3321, 0.8211, 0.0278], ["H", "2i", 0.3241, 0.2508, 0.359], ["H", "2i", 0.4031, 0.9322, 0.3969], ["H", "2i", 0.4047, 0.9796, 0.88], ["H", "2i", 0.4315, 0.2831, 0.8328], ["H", "2i", 0.4145, 0.1803, 0.0996], ["O", "2i", 0.0547, 0.8626, 0.9129], ["O", "2i", 0.1103, 0.2713, 0.3273], ["O", "2i", 0.1164, 0.0541, 0.6646], ["O", "2i", 0.4119, 0.5773, 0.8347], ["O", "2i", 0.4563, 0.234, 0.3695]], "relaxed_in": "r²SCAN+rVV10", "starting_structure": "a measured one from the Crystallography Open Database"}, "values": {"gap_slope_with_pressure_meV_per_GPa": -53.5, "gap_slope_with_log_volume_eV": 0.66, "least_direct_gap_slope_with_log_volume_eV": 0.66, "hydrostatic_bulk_modulus_GPa": 12.3}, "ground_state": {"method": "r²SCAN+rVV10", "program": "dft", "energy_above_hull_meV_per_atom": 191, "band_gap_eV": 3.58, "magnetic_order": "none"}, "notes_on_the_results": {"notes": ["With 2% less and more volume (steps of 0.02 in ln V), and the shape and atoms relaxed, the pressure changes by +0.27 and −0.22 GPa, which is a bulk modulus of 12.3 GPa. Each 1% of volume changes a by 0.04%, b by 0.24% and c by 0.72%, and the angles too.", "The r²SCAN+rVV10 gap changes by −13 meV when squeezed and by +14 meV when stretched, so dE/d ln V is 0.66 eV and dE/dP is −53.5 meV per GPa.", "The gap stays direct, so the least direct gap has nearly the same slope.", "A slope of under 1 eV in the volume is within the method's error, so even its sign is unsure.", "The remaining notes are on the crystal's structure and ground state.", "Its volume ends 6% smaller than in the measured structure from which it began. The calculation leaves out thermal and zero-point expansion."]}, "run_times": {"this_property": ["r²SCAN+rVV10 relaxation in a fixed cell, 11 runs (58 atoms, 80 k-points): from 49 s (8 steps) to 2.2 min (11 steps) on 16 vCPUs (Intel Xeon), summing to 15 min.", "r²SCAN+rVV10 single point with band energies, 3 runs (58 atoms, 24 k-points): from 17 s (bands at 79 k-points) to 24 s (bands at 52 k-points) on 16 vCPUs (Intel Xeon), summing to 60 s.", "Together these used 4.4 vCPU-hours."]}}